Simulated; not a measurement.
{"formula": "Na4Rh3IrSe8", "space_group": "R-3m", "property": "relaxed structure and formation energy", "method": {"name": "r²SCAN", "program": "dft", "known_error": "On compounds other than oxides and halides in our tests, it missed measured formation enthalpies by 0.06 eV per atom and volumes by 1.6% on average. Its competing phases and elements may have used any of our builds. Put on one zero, their energies agreed within 0.13 meV per atom in nine of ten, but about one magnetic run in fifty ended in another state."}, "notes": ["A learned potential took the relaxation's first steps, and DFT finished it. No distortion of lower symmetry was looked for, except any that an order of spins or orbitals brings, so the crystal may be unstable against one.", "The values with spin–orbit coupling rest on a further run, with no atom moved. All the others leave it out.", "The hull is built from a list of measured and predicted phases of these elements, in the same method. Most of those were relaxed by a learned potential and then loosely by DFT, which in a few left the potential's cell as it was.", "In our tests the cohesive energies of 22 transition metals missed by 0.4 eV per atom on average, and a compound carries its elements' errors in proportion.", "A label such as Na1 counts that element's sites, in the structure's order.", "The formation energy is relative to bcc Na, fcc Rh, fcc Ir and trigonal Se.", "Our list of phases has no other structure of this formula, so none was compared."], "caution": "Some of these results are doubtful; see the notes after them.", "structure": {"cell": {"a": 7.572, "c": 19.723}, "sites": [["Na", "3a", 0, 0, 0], ["Na", "9e", 0.5, 0, 0], ["Rh", "9d", 0.5, 0, 0.5], ["Ir", "3b", 0, 0, 0.5], ["Se", "6c", 0, 0, 0.2307], ["Se", "18h", 0.1666, 0.8334, 0.5636]], "relaxed_in": "r²SCAN", "before_relaxation": {"source": "a calculated one from the Alexandria database", "space_group": "R-3m", "cell": {"a": 7.667, "c": 19.764}, "sites": [["Na", "3a", 0, 0, 0], ["Na", "9e", 0.5, 0, 0], ["Rh", "9d", 0.5, 0, 0.5], ["Ir", "3b", 0, 0, 0.5], ["Se", "6c", 0, 0, 0.2297], ["Se", "18h", 0.1664, 0.8336, 0.5627]]}}, "values": {"formation_energy_eV_per_atom": -0.806, "energy_above_hull_meV_per_atom": 22, "cohesive_energy_eV_per_atom": 3.8, "band_gap_eV": 0.8, "density_g_per_cm3": 6.23, "volume_Å3_per_atom": 20.4, "magnetic_order": "none", "formation_energy_with_spin_orbit_eV_per_atom": -0.804, "band_gap_with_spin_orbit_eV": 0.75, "dimensions_of_bonding": 3, "is_polar": false, "nearest_neighbours_Å": {"Ir–Se": 2.52, "Rh–Se": 2.52, "Na–Se": 2.98}, "neighbours": {"Na1": "6 Se at 2.99 Å [NaSe₆ octahedron, angles 79 to 101°]", "Na2": "6 Se at 2.98 Å [NaSe₆ octahedron, angles 79 to 101°]", "Rh": "6 Se at 2.52 Å [RhSe₆ octahedron, angles 83 to 97°]", "Ir": "6 Se at 2.52 Å [IrSe₆ octahedron, angles 83 to 97°]", "Se1": "3 Rh at 2.52 Å and 3 Na at 2.98 Å", "Se2": "1 Ir at 2.52 Å, 2 Rh at 2.52 Å and 3 Na (2 at 2.98 and 1 at 2.99 Å)"}, "shortest_distances_of_other_pairs_Å": {"Na–Na": 3.79, "Rh–Rh": 3.79, "Rh–Ir": 3.79, "Na–Rh": 3.95, "Na–Ir": 3.95}, "lowest_mixture_of_other_formulas": [{"formula": "NaRhSe2", "space_group": "P-3m1", "share_of_atoms": 0.75, "formation_energy_eV_per_atom": -0.854, "structure_is_from": "Alexandria"}, {"formula": "NaIrSe2", "space_group": "P-3m1", "share_of_atoms": 0.25, "formation_energy_eV_per_atom": -0.749, "structure_is_from": "OQMD"}], "energy_above_that_mixture_meV_per_atom": 22}, "notes_on_the_results": {"notes": ["Through its 6 Se, Na1 shares edges with 6 Na and 6 Rh, and corners with 6 Ir. Through its 6 Se, Na2 shares edges with 6 Na, 4 Rh and 2 Ir, and corners with 6 Rh. Through its 6 Se, Rh shares edges with 6 Na, 4 Rh and 2 Ir, and corners with 6 Na. Through its 6 Se, Ir shares edges with 6 Na and 6 Rh, and corners with 6 Na.", "No moments survive from a start with parallel spins.", "Whether the band gap is direct is left open, since the calculated cell is nearly 4 copies of a smaller one, whose bands it folds together.", "At its size, the gap in r²SCAN is typically 20 to 40% too narrow, by our tests, and can be under half the real one."]}, "run_times": {"relaxation_and_ground_state": ["The learned potential PET-MAD, first guess at the structure, which DFT may not use (16 atoms): 9 s on 4 vCPUs (AMD EPYC).", "r²SCAN single point, 3 runs (16 atoms): from 12 s (50 k-points) to 24 s (5×5×5 k-mesh) on 4 vCPUs (Intel Xeon), summing to 53 s.", "r²SCAN relaxation (16 atoms, 3×3×3 k-mesh, 6 steps): 16 s on 4 vCPUs (Intel Xeon).", "r²SCAN single point with band energies (16 atoms, 4×4×4 k-mesh, bands at 62 k-points): 17 s on 16 vCPUs (Intel Xeon).", "r²SCAN single point with band energies, 2 runs (16 atoms, 4×4×4 k-mesh): 23 s (bands at 15 k-points) and 36 s (bands at 28 k-points) on 4 vCPUs (Intel Xeon).", "r²SCAN+SOC single point with band energies (16 atoms, 50 k-points, bands at 11 k-points): 38 s on 16 vCPUs (Intel Xeon).", "Together these used 24 vCPU-minutes."]}}